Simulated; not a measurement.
{"formula": "Sc8GeTe4Se3", "space_group": "R-3m", "property": "relaxed structure and formation energy", "method": {"name": "r²SCAN", "program": "dft", "known_error": "On compounds other than oxides and halides in our tests, it missed measured formation enthalpies by 0.06 eV per atom and volumes by 1.6% on average. Its competing phases and elements may have used any of our builds. Put on one zero, their energies agreed within 0.13 meV per atom in nine of ten, but about one magnetic run in fifty ended in another state."}, "notes": ["A learned potential took the relaxation's first steps, and DFT finished it. No distortion of lower symmetry was looked for, except any that an order of spins or orbitals brings, so the crystal may be unstable against one.", "The values with spin–orbit coupling rest on a further run, with no atom moved. All the others leave it out.", "The hull is built from a list of measured and predicted phases of these elements, in the same method. Most of those were relaxed by a learned potential and then loosely by DFT, which in a few left the potential's cell as it was.", "In our tests the cohesive energies of 22 transition metals missed by 0.4 eV per atom on average, and a compound carries its elements' errors in proportion.", "The states at the Fermi level are averaged over about 0.1 eV.", "A label such as Sc1 counts that element's sites, in the structure's order.", "Our list of phases has no other structure of this formula, so none was compared."], "values": {"formation_energy_eV_per_atom": -1.486, "energy_above_hull_meV_per_atom": 26, "cohesive_energy_eV_per_atom": 4.78, "band_gap_eV": 0.0, "states_at_fermi_level_per_eV_per_atom": 0.53, "unenhanced_sommerfeld_coefficient_mJ_per_K2_per_mol_of_atoms": 1.24, "density_g_per_cm3": 5.33, "volume_Å3_per_atom": 22.95, "magnetic_order": "none", "formation_energy_with_spin_orbit_eV_per_atom": -1.481, "band_gap_with_spin_orbit_eV": 0.0, "states_at_fermi_level_with_spin_orbit_per_eV_per_atom": 0.53, "dimensions_of_bonding": 3, "is_polar": false, "nearest_neighbours_Å": {"Sc–Ge": 2.66, "Sc–Se": 2.71, "Sc–Te": 2.96}, "neighbours": {"Sc1": "3 Se at 2.71 Å and 3 Te at 2.99 Å [ScSe₃Te₃ octahedron, angles 84 to 95°]", "Sc2": "1 Ge at 2.66 Å, 2 Se at 2.74 Å, 3 Te (2 at 2.96 and 1 at 3.03 Å) and 3 Sc (2 at 3.63 and 1 at 3.71 Å)", "Ge": "6 Sc at 2.66 Å [octahedron, angles 86 to 94°]", "Te1": "6 Sc at 3.03 Å", "Te2": "6 Sc (4 at 2.96 and 2 at 2.99 Å)", "Se": "6 Sc (2 at 2.71 and 4 at 2.74 Å)"}, "lowest_mixture_of_other_formulas": [{"formula": "Sc2TeSe", "space_group": "P6_3/mmc", "share_of_atoms": 0.625, "formation_energy_eV_per_atom": -1.611, "structure_is_by_analogy": true}, {"formula": "Sc3GeTe2", "space_group": "Fddd", "share_of_atoms": 0.281, "formation_energy_eV_per_atom": -1.263, "structure_is_from": "Alexandria"}, {"formula": "Sc3GeSe2", "space_group": "Immm", "share_of_atoms": 0.094, "formation_energy_eV_per_atom": -1.603, "structure_is_from": "OQMD"}], "energy_above_that_mixture_meV_per_atom": 26}, "structure": {"cell": {"a": 7.986, "c": 19.947}, "sites": [["Sc", "6c", 0, 0, 0.2618], ["Sc", "18h", 0.1624, 0.8376, 0.0715], ["Ge", "3a", 0, 0, 0], ["Te", "3b", 0, 0, 0.5], ["Te", "9d", 0.5, 0, 0.5], ["Se", "9e", 0.5, 0, 0]], "relaxed_in": "r²SCAN", "before_relaxation": {"source": "a calculated one from the Alexandria database", "space_group": "R-3m", "cell": {"a": 7.991, "c": 20.041}, "sites": [["Sc", "6c", 0, 0, 0.2625], ["Sc", "18h", 0.1632, 0.8368, 0.0714], ["Ge", "3a", 0, 0, 0], ["Te", "3b", 0, 0, 0.5], ["Te", "9d", 0.5, 0, 0.5], ["Se", "9e", 0.5, 0, 0]]}}, "notes_on_the_results": {"notes": ["Through its 3 Te and 3 Se, Sc1 shares edges with 12 Sc, and corners with 6 Sc (Sc–Se/Te–Sc 180°). Through its 3 Te and 2 Se, Sc2 shares edges with 8 Sc, and corners with 9 Sc (Sc–Se/Te–Sc 82 to 180°). That count leaves out Ge.", "The formation energy is relative to hcp Sc (ferromagnetic in r²SCAN, unlike the real metal; the moments lower that metal by about 40 meV per Sc atom), diamond Ge, trigonal Te and trigonal Se.", "No lower state came from starting with parallel or opposed spins."]}, "run_times": {"relaxation_and_ground_state": ["The learned potential PET-MAD, first guess at the structure, which DFT may not use (16 atoms): 12 s on 4 vCPUs (Intel Xeon).", "r²SCAN single point, 3 runs (16 atoms): from 13 s (108 k-points, light settings) to 24 s (3×3×3 k-mesh, spin-polarised) on 4 vCPUs (AMD EPYC), summing to 51 s.", "r²SCAN single point, 9 runs: from 9 s (16 atoms, 108 k-points, spin-polarised, light settings) to 17 s (16 atoms, 700 k-points) on 16 vCPUs, summing to 1.8 min.", "r²SCAN relaxation (16 atoms, 5×5×5 k-mesh, 4 steps): 12 s on 16 vCPUs (AMD EPYC).", "r²SCAN single point with band energies (16 atoms, 5×5×5 k-mesh, bands at 90 k-points): 18 s on 16 vCPUs (AMD EPYC).", "r²SCAN single point with density of states (16 atoms, 4×4×4 k-mesh, 8×8×8 k-mesh for the density of states): 13 s on 16 vCPUs (AMD EPYC).", "r²SCAN+SOC single point with density of states (16 atoms, 4×4×4 k-mesh, 8×8×8 k-mesh for the density of states): 43 s on 16 vCPUs (AMD EPYC).", "Together these used 56 vCPU-minutes."]}}